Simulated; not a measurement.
{"formula": "PuMoB4", "space_group": "Pbam", "property": "altermagnetism and spin splitting", "method": {"name": "r²SCAN", "program": "dft", "known_error": "Its classing of a given order agreed with a second analysis for all 137 antiferromagnets in our tests, so it is as sure as the calculated order and structure."}, "notes": ["These values belong to the calculated collinear order, which may well not be the real one, and another order would have others.", "The values leave out spin–orbit coupling.", "The remaining notes are on the crystal's structure and ground state.", "A partly filled 5f shell has several states in r²SCAN, and a calculation can end in one that is up to 0.1 eV per atom above the lowest, with another gap and another ranking of the magnetic orders. In our tests, r²SCAN's volumes for metals with moments on plutonium ran from 6% too small to 10% too large.", "The moments on plutonium are the spins alone, without the orbital moment, which opposes the spin and is usually as large or larger. The real moments on plutonium, and their order, may be quite different, and in many such metals they vanish. With five 5f electrons plutonium's real moment is about 1 μB at most, and with six it is zero, so a larger spin here doesn't mean a larger real moment.", "DFT can miss strong correlation in the 5f bands of plutonium, so the real states at the Fermi level may be quite different.", "r²SCAN can give a metal moments that are too large, or that the real one lacks, and can choose the wrong order."], "structure": {"cell": {"a": 6.042, "b": 11.661, "c": 3.646}, "sites": [["Pu", "4g", 0.1223, 0.1509, 0], ["Mo", "4g", 0.1311, 0.4158, 0], ["B", "4h", 0.025, 0.6924, 0.5], ["B", "4h", 0.114, 0.5474, 0.5], ["B", "4h", 0.1343, 0.9687, 0.5], ["B", "4h", 0.2137, 0.814, 0.5]], "relaxed_in": "r²SCAN", "starting_structure": "a calculated one from the Materials Project"}, "values": {"is_altermagnet": false, "largest_spin_moment_within_a_sphere_μB": 4.34, "best_other_order_less_best_altermagnet_meV_per_magnetic_atom": -52}, "ground_state": {"method": "r²SCAN", "program": "dft", "energy_above_hull_meV_per_atom": 4, "magnetic_order": "antiferromagnetic"}, "notes_on_the_results": {"notes": ["In the calculated order, spins are parallel out to 3.65 Å, and opposed in 1/3 of the Pu–Pu pairs at 3.81 Å and in 1/3 at 5.27 Å. The real crystal's pattern can be another.", "It isn't an altermagnet, since an inversion takes one spin's atoms to the other's, which makes the two spins' bands the same at every k-point. Of the orders that were searched, the best altermagnet lies 52 meV per Pu higher. That compares the best order of each sort on the structure and k-points of the search's rougher runs, and so leaves out what each gains by relaxing."]}}